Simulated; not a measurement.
{"molecule": "toluene", "what": "How toluene ionises, takes up an electron and breaks into ions, in the gas", "formula": "C7H8", "smiles": "Cc1ccccc1", "about": "Each species is calculated as one molecule in vacuum, in its lowest form found. Molecules are chosen to fill series, and some have never been made.", "series": ["The ions of the benzenes PhX, in the gas", "Ions by the loss of CH3 from the benzenes PhX, in the gas", "Ions by the loss of all but Ph from the benzenes PhX, in the gas", "Ions by the loss of H from the benzenes PhX, in the gas"], "method": {"program": "PySCF 2.15.1, with density fitting. Our own code converges most of its orbitals, by direct minimisation, moves the atoms, and does some of its sums in a faster order.", "structures": "Relaxed in ωB97X-D3(BJ) and def2-TZVP (def2-SVP on C and H past 12 atoms), with core potentials beyond Kr, and with diffuse s and p functions for an anion. Differences of its forces gave the harmonic vibrations. Hirshfeld's charges and spins rest on spherical, spin-restricted Hartree–Fock atoms in their ground configurations, with fractional fillings.", "search": "A neutral's shapes, conformers and spins were searched with the learned potential OrbMol-v2, and then with DFT. Each ion was relaxed in its likely spins, first in def2-SVP, from the neutral's structure, from forms that the potential proposed and, with up to 8 atoms, from stretched and bent ones. It's the lowest form that any start reached, even if its bonds changed. Other isomers weren't searched for, and may lie lower.", "energies": "Differences of single points on those structures, with all electrons and scalar relativity (X2C), in x2c-TZVPPall with diffuse s, p and d functions (on H, x2c-TZVPall with a diffuse s). Each electronic state is the lowest found in ωB97X-D3(BJ), and the other methods start from it. Open shells are unrestricted, and so is a singlet where that was found to lower it. The main method is ωB97M-V, whose VV10 term is added after convergence, and B2GP-PLYP is a double hybrid. Each species has the spin that is lowest in ωB97M-V, unless all three other functionals put another lower. PBE0, and r²SCAN more so, tend to spread a hole or an extra electron too widely, which makes such ions too stable. An anion counts only if it holds its electron, in ωB97M-V and at its own structure, since the energy of one that doesn't depends on the basis.", "CCSD(T)": "On BHandHLYP's determinant of the same state, in x2c-QZVPPall with diffuse s to f functions (on H, x2c-TZVPPall with diffuse s and p). The empty orbitals are cut to the natural ones with fillings over about 10⁻⁴, and MP2 adds the rest. The valence is correlated, with the outer core of groups 1 to 12 and the filled d shell of groups 13 and 14. It isn't extrapolated to a complete basis.", "shared_terms": "Every method's value includes the same spin–orbit shift, from two-component X2C with Boettger's screening, in a split-valence basis, with 30% exact and 70% non-collinear Slater exchange, whose spin part is scaled where a transition metal's spin would otherwise change. In tests that scaling itself lowered a state by up to 0.14 eV (2% of an ionisation energy), and which states had it isn't recorded. The shift can also miss much of a degenerate level's lowering, which matters most in small radicals of heavy metals. Adiabatic values and thresholds are for 0 K, with the same unscaled zero-point energies. Vertical ones have none. An affinity is positive where the anion lies below the neutral.", "neutrals_whose_search_was_refined_in_PBE0-D3(BJ)_in_dft": ["toluene", "Ph", "CH3", "CH2Ph"]}, "checks_against_measurements": ["On 58 measured vertical ionisation energies of main-group molecules (all closed-shell, and mostly halides, hydrides and organics), ωB97M-V is off by a mean of 0.14 eV (1.3%), which passes the limit of 3% that was set beforehand, as do its trends. Its mean signed error is -0.7%, and its largest is 0.64 eV. Its differences between related molecules are 8% off, and 123 of the 123 that are clearly not zero have the right sign. The other methods' mean errors are PBE0-D3(BJ) 2.6% on 58, r²SCAN-D4 3.9% on 58, B2GP-PLYP-D3(BJ) 1.5% on 58, CCSD(T) 0.8% on 57.", "On 34 measured adiabatic ionisation energies of main-group molecules (mostly small hydrides, halides and alkyls, and none of Ga, In, Sn or Zn), ωB97M-V is off by a mean of 0.16 eV (1.6%), which passes the limit of 3% that was set beforehand, as do its trends. Its mean signed error is -1.5%, and its largest is 0.49 eV. Its differences between related molecules are 6% off, and 62 of the 63 that are clearly not zero have the right sign. The other methods' mean errors are PBE0-D3(BJ) 2.0% on 52, r²SCAN-D4 2.6% on 52, B2GP-PLYP-D3(BJ) 1.4% on 52, CCSD(T) 0.7% on 52. Cases that ωB97M-V was probably fitted to don't count for it.", "On 16 measured thresholds of dissociative ionisation (of halomethanes, three hydrides and three carbonyls), ωB97M-V is off by a mean of 0.25 eV (2.1%), which passes the limit of 3% that was set beforehand, as do its trends. Its mean signed error is -2.1%, and its largest is 0.86 eV. Its differences between related molecules are 8% off, and 20 of the 21 that are clearly not zero have the right sign. The other methods' mean errors are PBE0-D3(BJ) 0.8% on 16, r²SCAN-D4 2.1% on 16, B2GP-PLYP-D3(BJ) 4.0% on 16, CCSD(T) 1.0% on 14.", "Vertical affinities and the other thresholds have no check of their own."], "check_of_the_search": "120 of these molecules, of up to 25 atoms, were drawn at random and calculated again from other starts, with twice the search. Of 63 main-group ones, 59 kept their ionisation energies and adiabatic affinity within 0.05 eV (about 0.5% of an ionisation energy), and in 1 a value changed by over 0.2 eV or only one search found the ion. Of 57 with a transition metal, 54 kept their ionisation energies and adiabatic affinity within 0.05 eV (about 0.5% of an ionisation energy), and in none a value changed by over 0.2 eV or only one search found the ion.", "check_in_a_second_code": "Psi4 1.11 repeated ωB97M-V's single points for 56 small molecules drawn at random, from its own first guess and with no search for the electronic state. Of 99 adiabatic ionisation energies and affinities, 88 agree within 0.02 eV (about 0.2% of an ionisation energy, or 1% of an affinity), and 9 differ by over 0.1 eV. In 8 of those Psi4's total energies are the higher, as they would be if it stopped in a higher state. The median difference is 0.3 meV. ", "doubts": ["Some of these results are doubtful; see the notes after them."], "ionisation": {"vertical_ionisation_energy": {"eV": {"ωB97M-V": 8.84, "PBE0-D3(BJ)": 8.78, "r²SCAN-D4": 8.73, "B2GP-PLYP-D3(BJ)": 8.91, "CCSD(T)": 9.01}, "agreement": "They agree on its sign, and span 0.28 eV (3% of ωB97M-V's).", "of_which_eV": {"spin–orbit": 0.0}}, "adiabatic_ionisation_energy": {"eV": {"ωB97M-V": 8.63, "PBE0-D3(BJ)": 8.58, "r²SCAN-D4": 8.52, "B2GP-PLYP-D3(BJ)": 8.71, "CCSD(T)": 8.81}, "agreement": "They agree on its sign, and span 0.29 eV (3% of ωB97M-V's).", "of_which_eV": {"zero-point": -0.05, "spin–orbit": 0.0}}, "the_ion's_relaxation_from_the_neutral's_structure_in_ωB97M-V_eV": -0.16, "the_orbital_that_is_emptied_in_ωB97M-V": {"percent_on": {"C 2p": 94, "H 1s": 4}, "rms_radius_Å": 1.9, "without_that_electron_it_is_a": "doublet"}}, "attachment": {"notes": ["At the neutral's structure, toluene⁻ isn't bound in these calculations, so no vertical affinity is given.", "No form of toluene⁻ was found that holds its electron and lies less than 1 eV above toluene, in ωB97X-D3(BJ) and without zero-point energy."]}, "breaking": {"a_threshold_is": "The least energy that an electron has to bring, for two parts at rest in their lowest forms. An ion can appear later than that, since no barrier or rate of breaking is calculated, and attachment happens only at the molecule's resonances, which aren't calculated either. A negative threshold means that the step gives out energy. To break a bond into neutrals or an ion pair, an electron usually has to excite the molecule first, which can take several eV more than the energy given. Only the breaks that are listed were calculated, and another, such as one within a ligand or the loss of H2 or HX, may need less.", "breaks": [{"parts": [{"species": "Ph", "name": "phenyl radical", "spins": {"Ph": "doublet", "Ph⁺": "singlet", "Ph⁻": "singlet"}, "in_ωB97M-V_eV": {"adiabatic ionisation energy": 8.08, "adiabatic electron affinity": 1.12}}, {"species": "CH3", "name": "methyl radical", "spins": {"CH3": "doublet", "CH3⁺": "singlet", "CH3⁻": "singlet"}, "in_ωB97M-V_eV": {"adiabatic ionisation energy": 9.74, "adiabatic electron affinity": 0.05}}], "thresholds": [{"bond dissociation energy at 0 K": "toluene → Ph + CH3", "eV": {"ωB97M-V": 4.42, "PBE0-D3(BJ)": 4.3, "r²SCAN-D4": 4.01, "B2GP-PLYP-D3(BJ)": 4.35, "CCSD(T)": 4.38}, "agreement": "They agree on its sign, and span 0.41 eV (9% of ωB97M-V's).", "of_which_eV": {"zero-point": -0.3, "spin–orbit": 0.0}}, {"dissociative ionisation": "e⁻ + toluene → Ph⁺ + CH3 + 2 e⁻", "eV": {"ωB97M-V": 12.5, "PBE0-D3(BJ)": 12.55, "r²SCAN-D4": 12.25, "B2GP-PLYP-D3(BJ)": 12.51, "CCSD(T)": 12.62}, "agreement": "They agree on its sign, and span 0.37 eV (3% of ωB97M-V's).", "of_which_eV": {"zero-point": -0.36, "spin–orbit": 0.0}, "dissociation_energy_of_toluene⁺_into_these_in_ωB97M-V_eV": 3.87}, {"dissociative ionisation": "e⁻ + toluene → Ph + CH3⁺ + 2 e⁻", "eV": {"ωB97M-V": 14.16, "PBE0-D3(BJ)": 14.29, "r²SCAN-D4": 14.17, "B2GP-PLYP-D3(BJ)": 14.12, "CCSD(T)": 14.19}, "agreement": "They agree on its sign, and span 0.17 eV (1% of ωB97M-V's).", "of_which_eV": {"zero-point": -0.26, "spin–orbit": 0.0}, "dissociation_energy_of_toluene⁺_into_these_in_ωB97M-V_eV": 5.53}, {"dissociative attachment": "e⁻ + toluene → Ph⁻ + CH3", "eV": {"ωB97M-V": 3.3, "PBE0-D3(BJ)": 3.38, "r²SCAN-D4": 3.16, "B2GP-PLYP-D3(BJ)": 3.29, "CCSD(T)": 3.26}, "agreement": "They agree on its sign, and span 0.22 eV (7% of ωB97M-V's).", "of_which_eV": {"zero-point": -0.37, "spin–orbit": 0.0}}, {"dissociative attachment": "e⁻ + toluene → Ph + CH3⁻", "eV": {"ωB97M-V": 4.37, "PBE0-D3(BJ)": 4.37, "r²SCAN-D4": 4.14, "B2GP-PLYP-D3(BJ)": 4.4, "CCSD(T)": 4.33}, "agreement": "They agree on its sign, and span 0.26 eV (6% of ωB97M-V's).", "of_which_eV": {"zero-point": -0.33, "spin–orbit": 0.0}}, {"ion pair": "e⁻ + toluene → Ph⁺ + CH3⁻ + e⁻", "eV": {"ωB97M-V": 12.45, "PBE0-D3(BJ)": 12.62, "r²SCAN-D4": 12.38, "B2GP-PLYP-D3(BJ)": 12.56, "CCSD(T)": 12.56}, "agreement": "They agree on its sign, and span 0.24 eV (2% of ωB97M-V's).", "of_which_eV": {"zero-point": -0.39, "spin–orbit": 0.0}}]}, {"parts": [{"species": "CH2Ph", "name": "benzyl radical", "spins": {"CH2Ph": "doublet", "CH2Ph⁺": "singlet", "CH2Ph⁻": "singlet"}, "in_ωB97M-V_eV": {"adiabatic ionisation energy": 7.17, "adiabatic electron affinity": 0.87}}, {"species": "H", "name": "hydrogen atom", "spins": {"H": "doublet", "H⁺": "singlet", "H⁻": "singlet"}, "in_ωB97M-V_eV": {"adiabatic ionisation energy": 13.45, "adiabatic electron affinity": 0.76}}], "thresholds": [{"bond dissociation energy at 0 K": "toluene → CH2Ph + H", "eV": {"ωB97M-V": 3.83, "PBE0-D3(BJ)": 3.67, "r²SCAN-D4": 3.58, "B2GP-PLYP-D3(BJ)": 3.88, "CCSD(T)": 3.85}, "agreement": "They agree on its sign, and span 0.30 eV (8% of ωB97M-V's).", "of_which_eV": {"zero-point": -0.37, "spin–orbit": 0.0}}, {"dissociative ionisation": "e⁻ + toluene → CH2Ph⁺ + H + 2 e⁻", "eV": {"ωB97M-V": 11.0, "PBE0-D3(BJ)": 10.94, "r²SCAN-D4": 10.93, "B2GP-PLYP-D3(BJ)": 10.88, "CCSD(T)": 11.05}, "agreement": "They agree on its sign, and span 0.17 eV (2% of ωB97M-V's).", "of_which_eV": {"zero-point": -0.29, "spin–orbit": 0.0}, "dissociation_energy_of_toluene⁺_into_these_in_ωB97M-V_eV": 2.37}, {"dissociative ionisation": "e⁻ + toluene → CH2Ph + H⁺ + 2 e⁻", "eV": {"ωB97M-V": 17.28, "PBE0-D3(BJ)": 17.31, "r²SCAN-D4": 17.18, "B2GP-PLYP-D3(BJ)": 17.46, "CCSD(T)": 17.45}, "agreement": "They agree on its sign, and span 0.28 eV (2% of ωB97M-V's).", "of_which_eV": {"zero-point": -0.37, "spin–orbit": 0.0}, "dissociation_energy_of_toluene⁺_into_these_in_ωB97M-V_eV": 8.65}, {"dissociative attachment": "e⁻ + toluene → CH2Ph⁻ + H", "eV": {"ωB97M-V": 2.96, "PBE0-D3(BJ)": 2.85, "r²SCAN-D4": 2.79, "B2GP-PLYP-D3(BJ)": 2.91, "CCSD(T)": 2.94}, "agreement": "They agree on its sign, and span 0.17 eV (6% of ωB97M-V's).", "of_which_eV": {"zero-point": -0.43, "spin–orbit": 0.0}}, {"dissociative attachment": "e⁻ + toluene → CH2Ph + H⁻", "eV": {"ωB97M-V": 3.07, "PBE0-D3(BJ)": 3.09, "r²SCAN-D4": 2.9, "B2GP-PLYP-D3(BJ)": 3.38, "CCSD(T)": 3.13}, "agreement": "They agree on its sign, and span 0.48 eV (16% of ωB97M-V's).", "of_which_eV": {"zero-point": -0.37, "spin–orbit": 0.0}}, {"ion pair": "e⁻ + toluene → CH2Ph⁺ + H⁻ + e⁻", "eV": {"ωB97M-V": 10.24, "PBE0-D3(BJ)": 10.36, "r²SCAN-D4": 10.25, "B2GP-PLYP-D3(BJ)": 10.37, "CCSD(T)": 10.33}, "agreement": "They agree on its sign, and span 0.13 eV (1% of ωB97M-V's).", "of_which_eV": {"zero-point": -0.29, "spin–orbit": 0.0}}]}, {"parts": [{"species": "C7H7 (SMILES Cc1[c]cccc1)", "spins": {"C7H7 (SMILES Cc1[c]cccc1)": "doublet", "C7H7⁺ (from the SMILES Cc1[c]cccc1)": "singlet", "C7H7⁻ (from the SMILES Cc1[c]cccc1)": "singlet"}, "in_ωB97M-V_eV": {"adiabatic ionisation energy": 7.83, "adiabatic electron affinity": 1.14}}, {"species": "H", "name": "hydrogen atom", "spins": {"H": "doublet", "H⁺": "singlet", "H⁻": "singlet"}, "in_ωB97M-V_eV": {"adiabatic ionisation energy": 13.45, "adiabatic electron affinity": 0.76}}], "thresholds": [{"bond dissociation energy at 0 K": "toluene → C7H7 (SMILES Cc1[c]cccc1) + H", "eV": {"ωB97M-V": 4.82, "PBE0-D3(BJ)": 4.64, "r²SCAN-D4": 4.55, "B2GP-PLYP-D3(BJ)": 4.77, "CCSD(T)": 4.79}, "agreement": "They agree on its sign, and span 0.27 eV (6% of ωB97M-V's).", "of_which_eV": {"zero-point": -0.35, "spin–orbit": 0.0}}, {"dissociative ionisation": "e⁻ + toluene → C7H7⁺ (from the SMILES Cc1[c]cccc1) + H + 2 e⁻", "eV": {"ωB97M-V": 12.65, "PBE0-D3(BJ)": 12.62, "r²SCAN-D4": 12.52, "B2GP-PLYP-D3(BJ)": 12.66, "CCSD(T)": 12.77}, "agreement": "They agree on its sign, and span 0.25 eV (2% of ωB97M-V's).", "of_which_eV": {"zero-point": -0.4, "spin–orbit": 0.0}, "dissociation_energy_of_toluene⁺_into_these_in_ωB97M-V_eV": 4.02}, {"dissociative ionisation": "e⁻ + toluene → C7H7 (SMILES Cc1[c]cccc1) + H⁺ + 2 e⁻", "eV": {"ωB97M-V": 18.27, "PBE0-D3(BJ)": 18.28, "r²SCAN-D4": 18.16, "B2GP-PLYP-D3(BJ)": 18.35, "CCSD(T)": 18.39}, "agreement": "They agree on its sign, and span 0.23 eV (1% of ωB97M-V's).", "of_which_eV": {"zero-point": -0.35, "spin–orbit": 0.0}, "dissociation_energy_of_toluene⁺_into_these_in_ωB97M-V_eV": 9.64}, {"dissociative attachment": "e⁻ + toluene → C7H7⁻ (from the SMILES Cc1[c]cccc1) + H", "eV": {"ωB97M-V": 3.68, "PBE0-D3(BJ)": 3.72, "r²SCAN-D4": 3.68, "B2GP-PLYP-D3(BJ)": 3.69, "CCSD(T)": 3.65}, "agreement": "They agree on its sign, and span 0.07 eV (2% of ωB97M-V's).", "of_which_eV": {"zero-point": -0.41, "spin–orbit": 0.0}}, {"dissociative attachment": "e⁻ + toluene → C7H7 (SMILES Cc1[c]cccc1) + H⁻", "eV": {"ωB97M-V": 4.06, "PBE0-D3(BJ)": 4.06, "r²SCAN-D4": 3.88, "B2GP-PLYP-D3(BJ)": 4.26, "CCSD(T)": 4.07}, "agreement": "They agree on its sign, and span 0.38 eV (9% of ωB97M-V's).", "of_which_eV": {"zero-point": -0.35, "spin–orbit": 0.0}}, {"ion pair": "e⁻ + toluene → C7H7⁺ (from the SMILES Cc1[c]cccc1) + H⁻ + e⁻", "eV": {"ωB97M-V": 11.88, "PBE0-D3(BJ)": 12.04, "r²SCAN-D4": 11.85, "B2GP-PLYP-D3(BJ)": 12.15, "CCSD(T)": 12.05}, "agreement": "They agree on its sign, and span 0.30 eV (3% of ωB97M-V's).", "of_which_eV": {"zero-point": -0.4, "spin–orbit": 0.0}}]}], "notes": ["In ωB97M-V the lowest dissociative ionisation here is e⁻ + toluene → CH2Ph⁺ + H + 2 e⁻, at 11.00 eV. It's the lowest in the other methods too.", "In ωB97M-V the lowest dissociative attachment here is e⁻ + toluene → CH2Ph⁻ + H, at 2.96 eV. It's the lowest in the other methods too."]}, "structures": [{"species": "toluene", "spin": "singlet", "in_ωB97X-D3(BJ)": {"parts": [{"part": "CH3", "count": 1, "distances_Å": {"C–H": [1.1, 1.101, 1.103]}, "Hirshfeld_charge_e": 0.04}, {"part": "C", "count": 1, "distances_Å": {"C–C": 1.511}, "Hirshfeld_charge_e": -0.01}, {"part": "CH", "count": 4, "distances_Å": {"C–C": 1.401, "C–H": 1.095}, "Hirshfeld_charge_e": -0.01}, {"part": "CH", "count": 1, "distances_Å": {"C–C": [1.396, 1.401], "C–H": 1.095}, "Hirshfeld_charge_e": -0.01}], "zero_point_energy_eV": 3.515, "atoms_Å": "C 0.000 0.000 0.000; C -1.510 -0.020 0.010; C -2.244 1.145 0.271; C -3.640 1.134 0.250; C -4.329 -0.047 -0.032; C -3.610 -1.215 -0.292; C -2.214 -1.199 -0.270; H 0.416 -0.964 0.331; H 0.382 0.193 -1.017; H 0.395 0.789 0.657; H -1.713 2.074 0.497; H -4.193 2.055 0.456; H -5.422 -0.058 -0.044; H -4.139 -2.146 -0.512; H -1.659 -2.121 -0.471"}}, {"species": "toluene⁺", "spin": "doublet", "⟨S²⟩_in_ωB97M-V": 0.77, "starts_relaxed": {"by the learned potential": 32, "by DFT": 2}, "in_ωB97X-D3(BJ)": {"parts": [{"part": "CH3", "count": 1, "distances_Å": {"C–H": [1.099, 1.1, 1.111]}, "Hirshfeld_charge_e": 0.2, "Hirshfeld_spin": 0.1}, {"part": "C", "count": 1, "distances_Å": {"C–C": 1.478}, "Hirshfeld_charge_e": 0.13, "Hirshfeld_spin": 0.3}, {"part": "CH", "count": 1, "distances_Å": {"C–C": 1.44, "C–H": 1.093}, "Hirshfeld_charge_e": 0.11, "Hirshfeld_spin": 0.09}, {"part": "CH", "count": 1, "distances_Å": {"C–C": 1.37, "C–H": 1.093}, "Hirshfeld_charge_e": 0.12, "Hirshfeld_spin": 0.03}, {"part": "CH", "count": 1, "distances_Å": {"C–C": 1.427, "C–H": 1.095}, "Hirshfeld_charge_e": 0.21, "Hirshfeld_spin": 0.35}, {"part": "CH", "count": 1, "distances_Å": {"C–C": 1.425, "C–H": 1.093}, "Hirshfeld_charge_e": 0.11, "Hirshfeld_spin": 0.02}, {"part": "CH", "count": 1, "distances_Å": {"C–C": [1.369, 1.443], "C–H": 1.094}, "Hirshfeld_charge_e": 0.12, "Hirshfeld_spin": 0.1}], "zero_point_energy_eV": 3.461, "atoms_Å": "C 0.000 0.000 0.000; C -1.478 -0.015 0.007; C -2.222 1.189 0.276; C -3.591 1.174 0.251; C -4.276 -0.041 -0.046; C -3.561 -1.243 -0.319; C -2.192 -1.232 -0.295; H 0.424 -0.967 0.310; H 0.325 0.161 -1.050; H 0.416 0.823 0.598; H -1.674 2.107 0.502; H -4.166 2.081 0.457; H -5.370 -0.050 -0.067; H -4.111 -2.161 -0.543; H -1.619 -2.140 -0.500"}}], "notes_on_the_results": {"doubts": ["In the reference determinant of B2GP-PLYP-D3(BJ), CH2Ph is a mixture of spins (⟨S²⟩ is 0.95, against 0.75 for a pure doublet), which makes B2GP-PLYP-D3(BJ) less sure."]}, "run_times": ["ωB97X-D3(BJ) relaxations of a neutral species, with its vibrations, and its single points in four functionals and with spin–orbit coupling, and its ions at that structure, its Hartree–Fock orbitals and its dipole in small fields, in PySCF, 3 runs (14 to 15 atoms): 259 to 675 s each on 8 vCPUs (AMD EPYC).", "CCSD(T) in a quadruple-zeta basis, in PySCF, 15 runs (14 to 15 atoms): 189 to 1,717 s each on 16 vCPUs (AMD EPYC, Intel Xeon).", "search over the ions' shapes, conformers and spins, with the learned potential OrbMol-v2, 5 runs (4 to 15 atoms): 24 to 116 s each on 4 vCPUs (AMD EPYC).", "ωB97X-D3(BJ) relaxations of a cation, with its vibrations, and its single points in four functionals and with spin–orbit coupling, in PySCF, 3 runs (14 to 15 atoms): 276 to 348 s each on 8 vCPUs (AMD EPYC).", "ωB97X-D3(BJ) relaxations of an anion, in PySCF (15 atoms): 82 s on 8 vCPUs (AMD EPYC).", "ωB97X-D3(BJ) relaxations of a neutral species, with its vibrations, and its single points in four functionals and with spin–orbit coupling, and its ions at that structure, its Hartree–Fock orbitals and its dipole in small fields, in PySCF, 3 runs (1 to 11 atoms): 6 to 1,164 s each on 4 vCPUs (AMD EPYC).", "CCSD(T) in a quadruple-zeta basis, in PySCF, 6 runs (11 atoms): 66 to 572 s each on 8 vCPUs (AMD EPYC).", "ωB97X-D3(BJ) relaxations of a cation, with its vibrations, and its single points in four functionals and with spin–orbit coupling, in PySCF, 3 runs (1 to 11 atoms): 4 to 620 s each on 4 vCPUs (AMD EPYC).", "ωB97X-D3(BJ) relaxations of an anion, with its vibrations, and its single points in four functionals and with spin–orbit coupling, in PySCF, 3 runs (1 to 11 atoms): 4 to 691 s each on 4 vCPUs (AMD EPYC, Intel Xeon).", "CCSD(T) in a quadruple-zeta basis, in PySCF, 6 runs (1 to 4 atoms): 4 to 14 s each on 4 vCPUs (AMD EPYC).", "ωB97X-D3(BJ) relaxations of an anion, with its vibrations, and its single points in four functionals and with spin–orbit coupling, in PySCF, 2 runs (14 atoms): 274 to 333 s each on 8 vCPUs (AMD EPYC).", "search over shapes, conformers and spins, with the learned potential OrbMol-v2 (14 atoms): 21 s on 4 vCPUs (AMD EPYC)."]}